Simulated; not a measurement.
{"formula": "ZnTe", "space_group": "P6_3mc", "property": "phonon spectrum", "method": {"name": "harmonic phonons by finite displacements in r²SCAN+rVV10", "program": "The DFT code for the forces and phonopy 4.13 for the dynamical matrices, with our own scripts for the force constants, their interpolation and the sums", "known_error": "In our tests of r²SCAN on insulators without moments, the highest optical frequency at Γ, without any longitudinal shift, was typically 1.3% from the measured one (91 crystals) and the entropy at 298 K 1.2% (62), with nine in ten within about 6 and 4%, but one soft polar mode was 30% too low. Those tests had phonopy's usual interpolation, and not this one, which hasn't been tested against measurement. It's least sure for the softest sound waves, which it can make too stiff or too soft, and so for the displacements, above all in layers, chains or molecules."}, "notes": ["The force constants are from frozen waves at 4 distinct wavevectors, on a superlattice that is at least 8 Å across.", "The LO–TO splitting is from Born charges and ε∞ found by perturbation theory with r²SCAN.", "The optical frequencies at Γ are without the shift of the longitudinal modes.", "On a superlattice under 10 Å across the displacements may be off by 5% or more, since it has few of the long waves on which they rest.", "The sums over the modes are given whether or not the crystal survives to each temperature, and leave out anharmonicity and thermal expansion.", "An instability between the calculated wavevectors could be missed, as could a weak one to a uniform strain.", "The Debye temperature is that of a Debye spectrum with the same mean frequency, and can lie far from the usual one, which rests on the sound waves.", "The values leave out spin–orbit coupling.", "The remaining notes are on the crystal's structure and ground state.", "A crystal with this formula and space group has been made, but this one began from another, predicted structure, and needn't have the same arrangement of atoms.", "The gap in r²SCAN+rVV10 is typically 20 to 30% too narrow, by our tests.", "With spin–orbit coupling a gap in r²SCAN+rVV10 is usually too narrow, so it needn't be nearer the real one than the gap without."], "structure": {"cell": {"a": 4.297, "c": 28.127}, "sites": [["Zn", "2a", 0, 0, 0], ["Zn", "2b", "1/3", "2/3", 0.1248], ["Zn", "2b", "1/3", "2/3", 0.3752], ["Zn", "2b", "1/3", "2/3", 0.7499], ["Te", "2a", 0, 0, 0.0936], ["Te", "2b", "1/3", "2/3", 0.2184], ["Te", "2b", "1/3", "2/3", 0.4687], ["Te", "2b", "1/3", "2/3", 0.8438]], "relaxed_in": "r²SCAN+rVV10", "starting_structure": "a guess, made by putting other elements into another crystal's structure, and relaxing or resizing it with learned potentials"}, "values": {"has_imaginary_modes": false, "highest_frequency_cm-1": 208, "optical_frequencies_at_gamma_cm-1": [21, 21, 22, 22, 35, 35, 35, 35, 40, 40, 41, 41, 42, 42, 48, 49, 92, 92, 124, 125, 139, 177, 177, 177, 177, 180, 180, 180, 180, 180, 180, 180, 180, 180, 181, 181, 181, 181, 182, 187, 188, 198, 199, 205, 206], "highest_longitudinal_frequency_at_gamma_cm-1": 208, "frequencies_at_zone_boundary_cm-1": {"A": [11, 11, 11, 11, 25, 25, 29, 29, 29, 29, 39, 39, 39, 39, 42, 42, 42, 42, 71, 71, 110, 110, 135, 135, 177, 177, 177, 177, 180, 180, 180, 180, 180, 180, 180, 180, 181, 181, 181, 181, 183, 183, 193, 193, 202, 202, 207, 207], "M": [42, 46, 46, 47, 51, 53, 53, 55, 55, 55, 59, 62, 62, 63, 72, 72, 125, 126, 132, 132, 133, 136, 142, 145, 174, 174, 176, 176, 177, 177, 178, 178, 178, 178, 178, 179, 179, 179, 180, 180, 181, 182, 183, 184, 186, 186, 186, 187], "L": [43, 43, 49, 49, 50, 50, 54, 54, 55, 55, 57, 57, 68, 68, 70, 70, 126, 126, 130, 130, 136, 136, 143, 143, 174, 174, 176, 176, 177, 177, 178, 178, 178, 178, 178, 178, 180, 180, 180, 180, 181, 181, 184, 184, 186, 186, 187, 187]}, "dispersion_cm-1": {"(ζ, 0, 0)": {"ζ = 0": [0, 0, 0, 21, 21, 22, 22, 35, 35, 35, 35, 40, 40, 41, 41, 42, 42, 48, 49, 92, 92, 124, 125, 139, 177, 177, 177, 177, 180, 180, 180, 180, 180, 180, 180, 180, 180, 181, 181, 181, 182, 187, 188, 198, 199, 205, 206, 207], "ζ = 1/4*": [32, 36, 37, 38, 41, 45, 46, 47, 51, 51, 52, 55, 56, 73, 74, 79, 80, 92, 92, 108, 108, 123, 124, 133, 171, 177, 177, 178, 179, 179, 179, 179, 179, 180, 180, 180, 180, 181, 181, 182, 183, 184, 186, 191, 192, 197, 199, 200], "ζ = 1/2": [42, 46, 46, 47, 51, 53, 53, 55, 55, 55, 59, 62, 62, 63, 72, 72, 125, 126, 132, 132, 133, 136, 142, 145, 174, 174, 176, 176, 177, 177, 178, 178, 178, 178, 178, 179, 179, 179, 180, 180, 181, 182, 183, 184, 186, 186, 186, 187]}, "(ζ, ζ, 0)": {"ζ = 0": [0, 0, 0, 21, 21, 22, 22, 35, 35, 35, 35, 40, 40, 41, 41, 42, 42, 48, 49, 92, 92, 124, 125, 139, 177, 177, 177, 177, 180, 180, 180, 180, 180, 180, 180, 180, 180, 181, 181, 181, 182, 187, 188, 198, 199, 205, 206, 207], "ζ = 1/3*": [50, 50, 53, 53, 53, 55, 61, 61, 81, 84, 84, 84, 86, 87, 87, 88, 127, 127, 130, 130, 130, 131, 133, 133, 165, 165, 165, 165, 166, 166, 166, 166, 180, 180, 181, 182, 182, 182, 183, 183, 184, 185, 187, 187, 187, 187, 188, 188], "ζ = 1/2": [42, 46, 46, 47, 51, 53, 53, 55, 55, 55, 59, 62, 62, 63, 72, 72, 125, 126, 132, 132, 133, 136, 142, 145, 174, 174, 176, 176, 177, 177, 178, 178, 178, 178, 178, 179, 179, 179, 180, 180, 181, 182, 183, 184, 186, 186, 186, 187]}, "(0, 0, ζ)": {"ζ = 0": [0, 0, 0, 21, 21, 22, 22, 35, 35, 35, 35, 40, 40, 41, 41, 42, 42, 48, 49, 92, 92, 124, 125, 139, 177, 177, 177, 177, 180, 180, 180, 180, 180, 180, 180, 180, 181, 181, 181, 181, 181, 187, 188, 198, 199, 205, 206, 208], "ζ = 1/4*": [6, 6, 12, 17, 17, 26, 26, 32, 32, 37, 37, 37, 40, 40, 41, 41, 42, 42, 60, 82, 101, 118, 131, 138, 177, 177, 177, 177, 180, 180, 180, 180, 180, 180, 180, 180, 181, 181, 181, 181, 181, 185, 190, 196, 201, 204, 206, 208], "ζ = 1/2": [11, 11, 11, 11, 25, 25, 29, 29, 29, 29, 39, 39, 39, 39, 42, 42, 42, 42, 71, 71, 110, 110, 135, 135, 177, 177, 177, 177, 180, 180, 180, 180, 180, 180, 180, 180, 181, 181, 181, 181, 183, 183, 193, 193, 202, 202, 207, 207]}}, "density_of_states": {"bin_width_cm-1": 20, "percent_of_modes": [0, 3, 18, 11, 3, 4, 10, 0, 22, 27, 1]}, "mean_frequency_cm-1": 129, "mean_frequency_by_element_cm-1": {"Zn": 142, "Te": 116}, "debye_temperature_of_the_mean_frequency_K": 247, "widest_gap_cm-1": 19, "branch_groups": [{"branches": 24, "range_cm-1": [0, 145], "kinetic_energy_percent": {"Te": 65, "Zn": 35}}, {"branches": 24, "range_cm-1": [164, 208], "kinetic_energy_percent": {"Zn": 65, "Te": 35}}], "zero_point_energy_meV_per_atom": 24.0, "vibrational_free_energy_meV_per_atom": {"50 K": 23, "100 K": 17, "200 K": -9, "298 K": -46, "600 K": -203, "1000 K": -471}, "vibrational_entropy_J_per_K_mol_atoms": {"50 K": 6.7, "100 K": 16.7, "200 K": 31.3, "298 K": 40.7, "600 K": 57.8, "1000 K": 70.5}, "isochoric_heat_capacity_J_per_K_mol_atoms": {"50 K": 10.3, "100 K": 18.4, "200 K": 23.0, "298 K": 24.0, "600 K": 24.7, "1000 K": 24.9}, "isochoric_specific_heat_at_298_K_J_per_g_K": 0.249, "mean_on_site_force_constant_N_per_m": {"Zn": 90, "Te": 125}, "rms_displacement_along_one_axis_at_298_K_Å": {"Zn": 0.125, "Te": 0.108}, "rms_displacement_along_one_axis_at_0_K_Å": {"Zn": 0.05, "Te": 0.04}, "rms_displacement_by_axis_at_298_K_Å": {"Zn": {"c": 0.124, "perpendicular to c": 0.125}, "Te": {"c": 0.106, "perpendicular to c": 0.109}}}, "measured": ["Measured on ZnTe (F-43m): Debye temperature 230 K (calorimetric, low-temperature heat capacity).", "Measured on ZnTe (F-43m): Debye temperature 225 K (from low-temperature elastic constants, on a single crystal).", "Measured on ZnTe (zincblende, F-43m): Debye temperature 223 K (from elastic constants, low-temperature limit).", "Measured on ZnTe (cubic, F-43m): heat capacity 51 J/(mol K), or 25.5 J/(K·mol of atoms) (300 K).", "Measured on ZnTe (F-43m): heat capacity 49.79 J/(mol K) (298 K).", "Measured on ZnTe (sphalerite, F-43m): heat capacity 51 J/(mol K) (298 K).", "Measured on ZnTe (zinc blende, F-43m): highest zone-centre phonon 177 cm⁻¹ (single crystal, 300 K, off-resonance Raman).", "Measured on ZnTe (F-43m): highest zone-centre phonon 176.8 cm⁻¹ (inelastic neutron scattering at room temperature).", "Measured on ZnTe (zincblende, F-43m): standard entropy 79 J/(mol K) (298 K).", "Measured on ZnTe (zincblende, F-43m): standard entropy 77.8 J/(mol K), or 38.9 J/(K·mol of atoms) (298 K).", "Measured on ZnTe (F-43m): standard entropy 79.496 J/(mol K).", "Measured on ZnTe (ZnS structure, F-43m): zone-centre LO phonon 206 cm⁻¹ (infrared reflectivity oscillator fit).", "Measured on ZnTe (F-43m): zone-centre LO phonon 25.5 meV (300 K)."], "ground_state": {"method": "r²SCAN+rVV10", "program": "dft", "energy_above_hull_meV_per_atom": 0, "magnetic_order": "none"}, "notes_on_the_results": {"notes": ["For the interpolation, each force constant, apart from the dipoles' part, which is summed by Ewald's method, is shared among its pair's periodic images, with weights that fall as the seventh power of their distance, and the shares are then adjusted to meet Born and Huang's conditions of rotational invariance and zero stress. That leaves the modes at the superlattice's own wavevectors as they were calculated.", "The zone's boundary is listed only where a wave doubles the cell. The softest mode there has 66% of its kinetic energy on Te and 34% on Zn, and moves the atoms mostly perpendicular to c.", "The dispersion's lines are in the reciprocal axes of the conventional cell, and run from Γ up to the wave that doubles the primitive cell. A point with * is interpolated, which is least sure for the lowest branches, and can make a real mode imaginary, or an imaginary one real. At ζ = 0 the longitudinal modes have their shift for that direction. On a superlattice under 10 Å across, a low mode with * can be off by half or more, as one was in our test of HfVGe."]}, "run_times": {"this_property": ["r²SCAN+rVV10 single point (16 atoms, 128 k-points): 36 s on 4 vCPUs (AMD EPYC).", "r²SCAN+rVV10 single point, 56 runs: from 22 s (16 atoms, 128 k-points) to 72 s (32 atoms, 64 k-points) on 16 vCPUs (AMD EPYC), summing to 46 min.", "r²SCAN DFPT permittivity and Born charges with their ground state (16 atoms, 49 k-points, 200-point k-mesh for the density and further k-points of its own for the field's response): 2.0 min on 16 vCPUs (AMD EPYC).", "phonopy, phonon spectrum and thermal properties from given force constants (16 atoms): 2 s on 4 vCPUs (AMD EPYC).", "phonopy, phonon spectrum and thermal properties from given force constants (16 atoms): 22 s on 1 vCPU (Intel Xeon).", "phonopy, phonon density of states from given force constants (16 atoms): 5 s on 1 vCPU (Intel Xeon).", "phonopy, phonon dispersion from given force constants (16 atoms): 1 s on 1 vCPU (Intel Xeon).", "Together these used 13 vCPU-hours."]}}